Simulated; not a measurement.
{"material": "amorphous Si₄₀Al₃₁Hf₂₉ oxynitride with 39% N", "nominal_atomic_percent": {"Al": 12.19, "Hf": 11.4, "N": 23.67, "O": 37.02, "Si": 15.72}, "how_its_cells_were_made": "The learned potential PET-MAD-S 1.6 cooled 6 melts of about 100 atoms (starting temperature 3900 to 4400 K) at 86 to 97 K/ps, with its pressure corrected to DFT's, to 45% of their starting temperature, and then to 300 K in a few ps. VASP, in r²SCAN+rVV10 without spin, then relaxed each glass's atoms and volume at 0 K. Springs kept the hot anions from pairing. So fast a quench leaves more disorder than a real glass has, and the composition may really crystallise or unmix.", "cell": "Number 4 of 6. One cell's values scatter about the glass's.", "atoms_in_the_cell": {"Al": 12, "Hf": 12, "N": 24, "O": 38, "Si": 16}, "structure": {"method": "A learned potential's quench, last relaxed in r²SCAN+rVV10 by our DFT code.", "cubic_cell_side_angstrom": 10.763, "positions_angstrom": {"Al": [[4.25, 3.78, 3.91], [6.89, 9.3, 10.55], [0.65, 7.02, 9.67], [6.32, 3.15, 8.62], [9.34, 1.92, 9.15], [3.51, 4.02, 8.67], [1.24, 0.49, 10.38], [5.8, 5.7, 6.84], [4.71, 6.38, 2.63], [5.55, 8.32, 5.12], [8.3, 5.17, 7.41], [2.04, 2.3, 5.36]], "Hf": [[4.25, 0.09, 10.63], [2.1, 8.48, 1.71], [6.88, 0.15, 7.58], [9.78, 3.99, 4.88], [0.7, 4.72, 7.44], [7.11, 5.8, 0.17], [8.26, 8.43, 6.63], [5.23, 10.06, 2.85], [5.67, 3.23, 0.98], [10.03, 6.13, 2.38], [3.21, 6.93, 7.21], [9.88, 9.91, 1.69]], "N": [[8.29, 2.32, 4.92], [3.02, 0.95, 6.25], [1.2, 6.87, 0.66], [3.54, 5.39, 3.66], [1.61, 7.47, 3.61], [5.91, 1.61, 6.25], [1.9, 2.35, 3.48], [9.93, 8.39, 5.14], [6.03, 4.32, 10.04], [6.11, 9.04, 6.82], [6.11, 5.26, 2.06], [8.6, 5.2, 3.54], [0.64, 4.97, 3.72], [3.76, 6.54, 1.06], [4.32, 7.55, 8.91], [8.4, 9.65, 8.21], [6.26, 7.58, 0.01], [10.38, 0.49, 9.48], [5.66, 10.07, 9.21], [6.84, 4.08, 6.95], [9.73, 5.24, 6.38], [7.51, 3.07, 1.95], [3.54, 0.1, 2.11], [9.22, 8.0, 2.4]], "O": [[7.59, 1.84, 8.72], [4.9, 6.83, 5.82], [3.74, 3.17, 5.5], [0.16, 5.3, 9.51], [5.16, 8.01, 3.24], [6.14, 10.16, 1.12], [1.77, 4.33, 1.46], [4.29, 9.67, 4.84], [1.96, 5.84, 5.89], [2.7, 0.21, 9.52], [4.59, 2.65, 8.14], [0.69, 9.68, 3.1], [1.85, 1.68, 0.86], [3.75, 8.87, 0.43], [10.49, 8.37, 9.2], [10.26, 3.21, 2.38], [1.56, 6.63, 8.2], [7.33, 6.64, 7.13], [0.59, 3.12, 5.84], [8.68, 9.48, 0.0], [2.13, 3.46, 7.83], [2.94, 4.8, 10.08], [6.12, 3.79, 4.3], [5.22, 1.79, 10.59], [9.88, 3.46, 8.48], [4.29, 5.24, 7.63], [9.29, 1.0, 1.49], [8.05, 10.58, 5.9], [9.32, 3.01, 10.69], [4.15, 2.76, 2.37], [3.54, 9.12, 7.22], [8.32, 5.3, 9.18], [7.34, 8.29, 4.63], [9.19, 5.41, 0.64], [8.79, 10.3, 3.55], [6.46, 0.53, 3.76], [1.69, 9.42, 5.56], [0.88, 9.76, 0.64]], "Si": [[2.41, 5.58, 0.62], [2.8, 1.62, 2.19], [0.72, 8.7, 4.45], [9.58, 4.51, 9.9], [7.22, 4.41, 3.03], [2.03, 5.91, 4.24], [5.01, 8.9, 8.13], [4.54, 7.52, 10.6], [4.31, 2.01, 6.6], [7.9, 0.65, 4.5], [8.78, 8.61, 3.91], [9.62, 9.72, 9.35], [1.06, 3.63, 2.73], [3.12, 10.07, 5.92], [9.04, 2.55, 1.52], [6.84, 2.9, 5.64]]}}, "density": {"method": "The volume that VASP's r²SCAN+rVV10 gave after the learned potential's quench.", "known_error": "It was 4% from the measured density (root mean square) in 45 oxide glasses and dense films.", "g_per_cm3": 5.14}, "thermal_conductivity": {"method": "Calculated by the harmonic theory of Allen and Feldman, in r²SCAN+rVV10 without spin, by our plane-wave PAW DFT code. That relaxed the cell's atoms again at its volume, to 0.003 eV/Å, and found its force constants by perturbation theory, at 500 eV and Γ. They were interpolated to 4×4×4 wavevectors, with the long-ranged forces of the Born charges. A mode's diffusivity sums its couplings to the others by the heat flux, and we gave that sum's delta function a Gaussian's standard deviation of 1.4 meV, which is four spacings of the lower half of the modes. The modes have Bose–Einstein statistics, and the structure is frozen at every temperature. Anharmonicity, the long free paths of sound waves, any electrons' heat and a film's interfaces are left out.", "known_error": "It usually reads low, and it failed its check on films. For about 55 bulk oxide glasses at room temperature, it gave a median 0.8 of the measured value, and 0.65 to 1.1 for eight in ten. About a quarter of those were measured as diffusivities, which we multiplied by our own heat capacities. For 19 oxide and nitride films the median was 0.8 too, but that range was 0.5 to 1.6, and it predicted the changes between one laboratory's films no better than assuming none. In–Zn and In–Ga–Zn oxides read 0.45 to 0.75, and no oxide of Hf or Zr could be checked. Other temperatures are nearly unchecked, and the cold values can be much lower still, as Si₃N₄'s was at 100 K.", "at_300_k_w_per_m_k": 0.824, "along_x_y_and_z_at_300_k_w_per_m_k": [0.832, 0.83, 0.812], "by_temperature_w_per_m_k": {"100 K": 0.356, "150 K": 0.521, "200 K": 0.65, "250 K": 0.749, "300 K": 0.824, "400 K": 0.927, "500 K": 0.988, "600 K": 1.03}}, "dielectric_response": {"method": "Perturbation theory in r²SCAN+rVV10 by our DFT code, on a shifted 2×2×2 mesh, with the ions' part from the harmonic modes at Γ. One soft mode can dominate that part in a cell.", "known_error": "These weren't themselves checked against measurements. In 356 oxide cells both constants were a median 2% above those of a method in VASP, whose static constant erred by about 25% against measured oxides. That one was 1.6 to 1.8 times too high for five of nine films with much La or Zr, and only 0.4 to 0.6 of the four highest measured constants, those of Nb₂O₅, SrTa₂O₆, LaLuO₃ and a bismuth borate.", "electronic_dielectric_constant": 3.78, "static_dielectric_constant": 10.6, "mean_born_charges_e": {"Al": 2.89, "Hf": 4.42, "N": -2.48, "O": -2.14, "Si": 3.32}}, "run_times": ["r²SCAN+rVV10 relaxation, perturbation theory with a field and Allen–Feldman sums in our DFT code (102 atoms): 541 s on 16 vCPUs (AMD EPYC)."]}